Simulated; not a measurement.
{"formula": "CoNb2O6", "space_group": "C2/m", "property": "relaxed structure and formation energy", "method": {"name": "r²SCAN+U (U = 2.3 eV on Co)", "program": "dft", "known_error": "On oxides and halides with a U in our tests, it missed measured formation enthalpies by 0.03 eV per atom and volumes by 1% on average. Its competing phases and elements may have used any of our builds. Put on one zero, their energies agreed within 0.13 meV per atom in nine of ten, but about one magnetic run in fifty ended in another state."}, "notes": ["A learned potential took the relaxation's first steps, and DFT finished it. No distortion of lower symmetry was looked for, except any that an order of spins or orbitals brings, so the crystal may be unstable against one.", "The hull is built from a list of measured and predicted phases of these elements, in the same method. Most of those were relaxed by a learned potential and then loosely by DFT, which in a few left the potential's cell as it was.", "The energies of the metals with a U, and of O₂, F₂ and Cl₂, each have a shift that is fitted to measured formation enthalpies.", "A label such as O1 counts that element's sites, in the structure's order.", "The formation energy is relative to Co's fitted energy, bcc Nb and O₂'s fitted energy.", "Its gap is called direct or indirect in the zone of the magnetic cell, which is twice as large as the crystal's primitive cell and folds its bands.", "In our tests on oxides, the gap in r²SCAN with a U missed measured ones by 0.5 eV on average, and was about as often too wide as too narrow.", "r²SCAN+U can choose the wrong magnetic order, or give one to a crystal that really has none."], "caution": "Some of these results are doubtful; see the notes after them.", "structure": {"cell": {"a": 9.842, "b": 3.75, "c": 6.615, "beta": 115.06}, "sites": [["Co", "2a", 0, 0, 0], ["Nb", "4i", 0.1838, 0, 0.6492], ["O", "4i", 0.0166, 0, 0.71], ["O", "4i", 0.3034, 0, 0.4316], ["O", "4i", 0.3492, 0, 0.9092]], "relaxed_in": "r²SCAN+U (U = 2.3 eV on Co)", "before_relaxation": {"source": "a calculated one from the Alexandria database", "space_group": "C2/m", "cell": {"a": 9.962, "b": 3.788, "c": 6.739, "beta": 114.3}, "sites": [["Co", "2a", 0, 0, 0], ["Nb", "4i", 0.1836, 0, 0.6497], ["O", "4i", 0.0168, 0, 0.7136], ["O", "4i", 0.3063, 0, 0.4346], ["O", "4i", 0.348, 0, 0.9062]]}}, "values": {"formation_energy_eV_per_atom": -2.601, "energy_above_hull_meV_per_atom": 63, "band_gap_eV": 3.31, "gap_is_direct": true, "least_direct_gap_eV": 3.31, "density_g_per_cm3": 5.12, "volume_Å3_per_atom": 12.29, "magnetic_order": "antiferromagnetic", "kind_of_order_is_decided_in_this_method": true, "net_moment_μB_per_formula_unit": 0.0, "dimensions_of_bonding": 3, "is_polar": false, "nearest_neighbours_Å": {"Nb–O": 1.8, "Co–O": 1.99}, "neighbours": {"Co": "6 O (2 at 1.99 and 4 at 2.31 Å, the nearest two 180° apart) [CoO₆ octahedron, uneven bonds, angles 71 to 109°]", "Nb": "6 O (4 at 1.80 to 1.97 and 2 at 2.21 to 2.36 Å) [NbO₆ octahedron, uneven bonds, angles 73 to 109°]", "O1": "2 Nb at 1.85 and 2.36 Å and 1 Co at 1.99 Å", "O2": "3 Nb (2 at 1.97 and 1 at 2.21 Å, the nearest two 145° apart)", "O3": "1 Nb at 1.80 Å and 2 Co at 2.31 Å"}, "shortest_distances_of_other_pairs_Å": {"Nb–Nb": 3.31, "Co–Nb": 3.49, "Co–Co": 3.75}, "lowest_mixture_of_other_formulas": [{"formula": "Nb2O5", "space_group": "C2/c", "share_of_atoms": 0.583, "formation_energy_eV_per_atom": -2.995, "structure_is_from": "the Materials Project"}, {"formula": "Co4Nb2O9", "space_group": "P-3c1", "share_of_atoms": 0.417, "formation_energy_eV_per_atom": -2.091}], "energy_above_that_mixture_meV_per_atom": 17}, "measured": ["Measured on CoNb2O6 (Pbcn): density 5.56 g/cm³.", "Measured on Nb2CoO6 (Pbcn): volume 11.32 Å³/atom (diffraction)."], "notes_on_the_results": {"notes": ["Through its 6 O, Co shares edges with 2 Co, and corners with 8 Nb. Through its 6 O, Nb shares edges with 3 Nb, and corners with 4 Co and 2 Nb (Nb–O–Nb 145°).", "The crystal lies 63 meV per atom above another structure of this formula, a measured one (COD 8103680) in space group Pbcn. That structure has a formation energy of −2.664 eV per atom and 11.4 Å³ per atom, and is listed with 36 atoms in its primitive cell. On its own mesh of k-points, that structure's gap is 2.9 eV in r²SCAN+U (a full calculation may find another magnetic order, and a gap that differs by about 1 eV).", "The relaxed crystal is itself among the listed phases, one built by analogy with a form of CoV₂O₆.", "Occupations of the d shells' natural orbitals, out of 1 for each spin, with U = 2.3 eV on Co: Co, majority 1.00 × 3, 0.99, 0.98 and minority 0.99 × 2, 0.13, 0.06, 0.03.", "The electrons with a U may settle in several states, and this is the lowest that a search found in this cell."]}, "run_times": {"relaxation_and_ground_state": ["The learned potential PET-OMat, first guess at the structure, which DFT may not use (9 atoms): 5 s on 4 vCPUs (AMD EPYC).", "r²SCAN+U single point, 16 runs: from 5 s (9 atoms, 60 k-points, light settings) to 27 s (18 atoms, 36 k-points, spin-polarised, light settings) on 4 vCPUs (Intel Xeon), summing to 4.0 min.", "r²SCAN+U single point, 4 runs (spin-polarised): from 22 s (9 atoms, 400 k-points) to 36 s (36 atoms, 32 k-points, light settings) on 16 vCPUs (Intel Xeon), summing to 1.8 min.", "r²SCAN+U search for the lowest filling of the orbitals, 2 runs (spin-polarised, light settings): 15 s (18 atoms, 15 k-points) and 1.8 min (9 atoms, 30 k-points) on 4 vCPUs (Intel Xeon).", "r²SCAN+U relaxation (9 atoms, 100 k-points, spin-polarised, 7 steps): 14 s on 16 vCPUs (Intel Xeon).", "r²SCAN+U single point with band energies, 3 runs (18 atoms, 200 k-points, spin-polarised): from 13 s (bands at 22 k-points) to 45 s (bands at 102 k-points) on 16 vCPUs (Intel Xeon), summing to 83 s.", "Together these used 79 vCPU-minutes."]}}